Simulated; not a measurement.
{"formula": "YScNi2Al4", "space_group": "Amm2", "property": "orbital make-up of the electronic states", "method": {"name": "r²SCAN, with Löwdin's projections of the states", "program": "our DFT code", "known_error": "In our tests on 61 crystals, our DFT code and VASP agreed within 0.05 eV on a centre and 1 point on a share nine times in ten, but another choice of orbitals often changes a share by 10 to 60% of itself, and typically moves a centre by 0.1 eV, or by 0.3 for an early metal's d and 0.7 for a metal's p."}, "notes": ["Our DFT code projects the states on free atoms' orbitals, made orthogonal by Löwdin's method, and our own script averages over energy, so counts and shares are approximate.", "A shell's centre is the mean energy of the middle 80% of its filled states, over all its element's atoms, and its marks are the means around their 10% and 90% points. Its count includes its share of the bonds, so a formally empty shell has one too.", "Energies are from the Fermi level, and states are counted down to −12 eV, or −17 for Y 4d, Sc 3d and Al 3p. A shell may have gaps between its marks, so its centre is a mean and needn't be a level. Weight in a distant band can pull a mark far out, and the centre too.", "Densities of states are of both spins, and are converged to about 5%, except beside narrow peaks and in dips. Those at the Fermi level are averaged over about 0.1 eV, so beside a steep edge they take in its tail.", "The rest of the states lies in shells that aren't named, such as most elements' outer s, or in no orbital, as between the atoms. Most metals' empty p shells aren't projected on, so their neighbours' counts and shares take in part of that weight.", "The d shells of Y and Sc are wide enough to take in part of the neighbours' states, so their weight in the filled states and at the Fermi level can be too high."], "values": {"filled_shells": {"Y 4d": {"electrons_per_atom": 2.3, "centre_eV": -2.31, "lower_mark_eV": -5.8, "upper_mark_eV": -0.3}, "Sc 3d": {"electrons_per_atom": 1.8, "centre_eV": -1.76, "lower_mark_eV": -4.9, "upper_mark_eV": -0.2}, "Ni 3d": {"electrons_per_atom": 8.9, "centre_eV": -2.21, "lower_mark_eV": -3.3, "upper_mark_eV": -1.2}, "Al 3p": {"electrons_per_atom": 2.4, "centre_eV": -2.93, "lower_mark_eV": -6.5, "upper_mark_eV": -0.6}}, "states_at_the_fermi_level_per_eV_per_atom": 0.41, "mean_states_per_eV_per_atom_in_ranges_from_the_fermi_level": {"−1.5 to 0 eV": 0.66, "−0.3 to 0 eV": 0.54, "0 to 0.3 eV": 0.31, "0 to 1.5 eV": 0.5}, "shares_at_the_fermi_level_percent": {"Al 3p": 32, "Sc 3d": 22, "Y 4d": 19, "Ni 3d": 16, "the rest": 11}, "states_at_the_fermi_level_per_eV_per_atom_of_its_element": {"Y 4d": 0.63, "Sc 3d": 0.71, "Ni 3d": 0.26, "Al 3p": 0.26}}, "structure": {"cell": {"a": 6.752, "b": 4.026, "c": 9.842}, "sites": [["Y", "2a", 0, 0, 0], ["Sc", "2b", 0.5, 0, 0.1265], ["Ni", "2a", 0, 0, 0.2783], ["Ni", "2b", 0.5, 0, 0.8533], ["Al", "4c", 0.2023, 0, 0.7154], ["Al", "4c", 0.3074, 0, 0.4082]], "relaxed_in": "r²SCAN", "starting_structure": "a calculated one from the Open Quantum Materials Database"}, "ground_state": {"method": "r²SCAN", "program": "our DFT code", "energy_above_hull_meV_per_atom": 14, "magnetic_order": "none"}, "notes_on_the_results": {"notes": ["Within 1.5 eV of the Fermi level the density of states, per eV and atom and averaged over about 0.1 eV, is highest (1.13) at +1.20 eV. Within 1.5 eV of the Fermi level it is lowest (0.25) at +0.40 eV."]}, "run_times": {"this_property": ["Our DFT code, r²SCAN single point with density of states (8 atoms, 600 k-points, 3,240-point k-mesh for the density of states): 45 s on 16 vCPUs (AMD EPYC)."]}}